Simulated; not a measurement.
{"formula": "Ca2Ni3AgSb4", "space_group": "P-4m2", "property": "plasma frequency and Fermi velocity", "method": {"name": "r²SCAN", "program": "The DFT code and BoltzTraP2 26.3.1", "known_error": "In our tests on 28 metals, its plasma frequencies missed the measured ones by 13% in the median and were mostly too high, most of all in the magnets Fe and FeSn, at 1.7 and 2.6 times the measured."}, "notes": ["BoltzTraP2 interpolated the bands from 1560 irreducible k-points. The sums over the Fermi surface are at 300 K, without spin–orbit coupling. The plasma frequency is Drude's, unscreened. All electrons are taken to have one mean free path λ, which isn't calculated. Correlations that make electrons heavier are left out."], "values": {"plasma_frequency_eV": 3.81, "rms_fermi_velocity_1e5_m_per_s": 5.6, "resistivity_times_mean_free_path_1e-16_ohm_m2": 19.9, "lowest_plasma_frequency_eV": 3.19, "highest_plasma_frequency_eV": 4.09, "resistivity_times_mean_free_path_along_best_axis_1e-16_ohm_m2": 17.1, "resistivity_times_mean_free_path_along_worst_axis_1e-16_ohm_m2": 29.8}, "structure": {"cell": {"a": 4.464, "c": 10.476}, "sites": [["Ca", "2g", 0, 0.5, 0.248], ["Ni", "1a", 0, 0, 0], ["Ni", "2g", 0, 0.5, 0.6186], ["Ag", "1b", 0.5, 0.5, 0], ["Sb", "1c", 0.5, 0.5, 0.5], ["Sb", "1d", 0, 0, 0.5], ["Sb", "2g", 0, 0.5, 0.8552]], "relaxed_in": "r²SCAN", "starting_structure": "a calculated one from the Alexandria database"}, "ground_state": {"method": "r²SCAN", "program": "dft", "energy_above_hull_meV_per_atom": 79, "magnetic_order": "none"}, "notes_on_the_results": {"notes": ["The plasma frequency is 4.09 eV in the ab plane and 3.19 along c, with a root mean square of 3.81. On their own k-mesh, these sums have 0.37 states per eV and atom at the Fermi level.", "The resistivity times λ is 17.1 × 10⁻¹⁶ Ω m² in the ab plane and 29.8 along c, with a harmonic mean of 19.9."]}, "run_times": {"this_property": ["r²SCAN single point with band energies (10 atoms, 256 k-points, bands at 50 k-points): 55 s on 4 vCPUs (Intel Xeon).", "r²SCAN single point with band energies, 9 runs (10 atoms, 256 k-points): from 32 s (bands at 105 k-points) to 69 s (bands at 320 k-points) on 16 vCPUs (Intel Xeon), summing to 8.0 min.", "BoltzTraP2, band interpolation and Boltzmann transport, 5 runs (10 atoms, 5 bands): from 4 s (50 irreducible k-points) to 18 s (1,560 irreducible k-points) on 4 vCPUs (AMD EPYC), summing to 36 s.", "Together these used 2.2 vCPU-hours."]}}